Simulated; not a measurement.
{"formula": "KHg2PdBr8", "space_group": "P-1", "property": "magnetic ordering temperature, exchange couplings and magnons", "method": {"name": "r²SCAN+rVV10 fit to collinear orders' energies, with a classical Monte Carlo", "program": "The DFT code and UppASD 6.0.2", "known_error": "On insulators in our tests, it came within a quarter of the measured ordering temperature for 8 of 17, and was mostly too high."}, "notes": ["These values belong to the calculated collinear order, which may well not be the real one, and another order would have others.", "The couplings are from the energies of collinear orders, with the relaxed crystal held. 14 runs were made, in cells of up to 24 atoms. The k-meshes have 30 to 36 points.", "The model leaves out anisotropy, which can hold a collinear order against a small gain.", "The Curie–Weiss temperature is much rougher than an ordering temperature, and can have the wrong sign where couplings compete.", "A coupling's neighbours are the number of such pairs that an atom of its first site has, on average.", "With the same couplings, quantum spins S would have mean-field and Curie–Weiss temperatures (S + 1)/S times as large as these classical ones.", "The values leave out spin–orbit coupling.", "The remaining notes are on the crystal's structure and ground state.", "Without a U, the gap in r²SCAN+rVV10 of a compound with moments on an open d shell can be several times too narrow.", "r²SCAN+rVV10 can choose the wrong magnetic order, or give one to a crystal that really has none."], "caution": "Some of these results are doubtful; see the notes after them.", "values": {"neel_temperature_K": null, "mean_field_temperature_K": null, "curie_weiss_temperature_K": -42, "model_keeps_the_order": false, "magnon_bandwidth_meV": null, "mean_spins_with_what_they_induce_μB": {"Pd": 1.0}, "chief_couplings": [{"pair": "Pd–Pd", "distance_Å": 6.65, "neighbours": 2, "spins": "parallel", "J_meV": -0.06}, {"pair": "Pd–Pd", "distance_Å": 8.28, "neighbours": 2, "spins": "opposed", "J_meV": -0.28}, {"pair": "Pd–Pd", "distance_Å": 9.08, "neighbours": 2, "spins": "opposed", "J_meV": -5.11}, {"pair": "Pd–Pd", "distance_Å": 9.1, "neighbours": 2, "spins": "parallel", "J_meV": -0.04}]}, "structure": {"cell": {"a": 6.65, "b": 6.53, "c": 9.103, "alpha": 111.22, "beta": 92.46, "gamma": 102.19}, "sites": [["K", "1a", 0, 0, 0], ["Hg", "2i", 0.5163, 0.2816, 0.771], ["Pd", "1b", 0, 0, 0.5], ["Br", "2i", 0.0789, 0.6786, 0.2271], ["Br", "2i", 0.2198, 0.884, 0.6667], ["Br", "2i", 0.3071, 0.2767, 0.4854], ["Br", "2i", 0.4942, 0.2815, 0.0876]], "relaxed_in": "r²SCAN+rVV10", "starting_structure": "a calculated one from the Alexandria database"}, "ground_state": {"method": "r²SCAN+rVV10", "program": "dft", "energy_above_hull_meV_per_atom": 47, "magnetic_order": "antiferromagnetic"}, "notes_on_the_results": {"notes": ["They are fitted to E = −Σ J e·e over pairs of unit vectors, so a positive J favours parallel spins. There are 5 couplings, out to 9.1 Å, which take in those of longer bonds. Of the couplings, 1 is too small to tell from none, and taken as none. The fit misses the energies by 0.04 meV per spin, where those energies span 11 meV per spin. One of the orders lies 0.23 meV per spin below the calculated order.", "All of one atom's couplings add up to: Pd +10.6 meV. In such a sum each counts as positive where it favours this order. In the model, parallel spins lie 11 meV per spin above this order, with the structure held.", "Cooled in UppASD, the model ends in another collinear order, 0.19 meV per spin below this order. That gain is 3.5% of the cooled state's energy. In that state the Pd–Pd pairs at 6.65 Å that are parallel in this order have a mean cosine of −1.00, and the Pd–Pd pairs at 9.10 Å that are parallel in this order have a mean cosine of −1.00.", "In a classical Monte Carlo (UppASD) the cooled state orders at 14 K, against 42 K in mean field. Since that state isn't the collinear order that was calculated, neither of its temperatures is given as a value. In one direction the order has next to no stiffness, so the Monte Carlo's figure depends much on the shape of the sample that was simulated, and isn't given as a value.", "The remaining notes are on the crystal's structure and ground state.", "The crystal's relaxation moved far from the starting structure."]}, "run_times": {"this_property": ["r²SCAN+rVV10 single point, 14 runs (24 atoms, spin-polarised): from 19 s to 49 s (both of those: 32 k-points) on 16 vCPUs (Intel Xeon), summing to 7.5 min.", "UppASD, classical Heisenberg Monte Carlo temperature scan with the model's ground state (2 spins and 8 couplings per cell, supercells of some thousands of spins): 31 s on 16 vCPUs (AMD EPYC).", "Together these used 2.1 vCPU-hours."]}}